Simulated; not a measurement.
{"formula": "Tl2HfBr4F2", "space_group": "C2/m", "property": "Bader charges", "method": {"name": "r²SCAN+rVV10, with Bader's analysis of the density", "program": "our DFT code", "known_error": "In our tests on over 100 crystals, our DFT code's and VASP's mean charges of an element differed by 0.01 e in the median, and by about 0.3 e at most, in perchlorates, where our DFT code's match a calculation with all the electrons."}, "notes": ["A Bader charge is not an oxidation state: in a salt it's usually smaller, and in an alloy it also counts how the atoms share the space.", "Our own script averages the atoms' charges, and gives any maximum of the density on a bond between two like atoms of a non-metal or metalloid to those atoms.", "The values leave out spin–orbit coupling.", "The remaining notes are on the crystal's structure and ground state.", "The gap of a halide in r²SCAN+rVV10 is typically 25 to 35% too narrow, by our tests."], "structure": {"cell": {"a": 11.436, "b": 7.449, "c": 5.71, "beta": 101.11}, "sites": [["Tl", "4i", 0.3263, 0, 0.6841], ["Hf", "2a", 0, 0, 0], ["Br", "8j", 0.104, 0.2529, 0.7927], ["F", "4i", 0.1365, 0, 0.2679]], "relaxed_in": "r²SCAN+rVV10", "starting_structure": "a calculated one from the Alexandria database"}, "values": {"mean_charges_e": {"Tl": 0.77, "Hf": 2.55, "Br": -0.64, "F": -0.77}, "mean_basin_volumes_Å3": {"Tl": 30.4, "Hf": 11.5, "Br": 33.4, "F": 16.4}}, "ground_state": {"method": "r²SCAN+rVV10", "program": "our DFT code", "energy_above_hull_meV_per_atom": 76, "magnetic_order": "none"}, "run_times": {"this_property": ["Our DFT code, r²SCAN+rVV10 single point with Bader charges (9 atoms, 180 k-points): 33 s on 4 vCPUs (Intel Xeon)."]}}